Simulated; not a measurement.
{"formula": "Ba2Pd2Ge", "space_group": "Fdd2", "property": "electric field gradients and quadrupole couplings", "method": {"name": "r²SCAN", "program": "our DFT code", "known_error": "In our tests on 74 crystals, 83 quadrupole couplings of various elements lay typically 10% from the measured ones, and within 25% four times in five, though small ones can be far off."}, "notes": ["The gradients are for atoms at rest. Vzz is the tensor's principal value of largest size. A coupling is the size of eQVzz/h, for the isotope's tabulated quadrupole moment Q (Stone, IAEA, INDC(NDS)-0833, 2021).", "The gradient at Pd is what is left of large parts that cancel. In our repeats of gradients over 0.3 × 10²¹ V/m² that passed our other checks, our DFT code's and VASP's sizes differed by over a quarter at 3 of 36 sites of Pd and 12 of 55 of Pt."], "caution": "Some of these results are doubtful; see the notes after them.", "structure": {"cell": {"a": 10.745, "b": 15.951, "c": 6.13}, "sites": [["Ba", "16b", 0.0816, 0.2012, 0], ["Pd", "16b", 0.0913, 0.1269, 0.4943], ["Ge", "8a", 0, 0, 0.2768]], "relaxed_in": "r²SCAN", "starting_structure": "a calculated one, made by putting other elements into a structure from the Materials Project or the Crystallography Open Database and relaxing it with the learned potential PET-OMat"}, "values": {"sites": {"Ba": {"Vzz_1e21_V_per_m2": -13.5, "asymmetry": 0.61, "Vzz_axis": "towards a neighbouring Ge", "isotope": "137Ba", "quadrupole_coupling_size_MHz": 77.0, "highest_NQR_line_MHz": 40.8}, "Pd": {"Vzz_1e21_V_per_m2": -14.3, "asymmetry": 0.65, "isotope": "105Pd", "quadrupole_coupling_size_MHz": 228, "highest_NQR_line_MHz": 63.8}, "Ge": {"Vzz_1e21_V_per_m2": -3.57, "asymmetry": 0.01, "isotope": "73Ge", "quadrupole_coupling_size_MHz": 16.9, "highest_NQR_line_MHz": 2.82}}}, "ground_state": {"method": "r²SCAN", "program": "our DFT code", "energy_above_hull_meV_per_atom": 19, "magnetic_order": "none"}, "notes_on_the_results": {"notes": ["At Pd and Ge, a coarser mesh of k-points may change the gradient by up to a quarter, or by 0.04 × 10²¹ V/m² where it is small.", "The remaining notes are on the crystal's structure and ground state.", "The ground state's bands, in r²SCAN, touch or overlap only slightly, and that functional can close a real gap."]}, "run_times": {"this_property": ["Our DFT code, r²SCAN single point with electric field gradients, 2 runs (10 atoms): 26 s (768 k-points) and 38 s (1,620 k-points) on 16 vCPUs (AMD EPYC)."]}}